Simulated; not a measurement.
{"formula": "NiTe4O12", "space_group": "P1", "property": "surface energy and band edges", "of": {"face": "(0 1 0)", "terminations": ["half a plane of O, with O at 0.90 Å and Te2O at 1.23 Å beneath it as cut", "half a plane of O, with O at 0.13 Å and O at 0.58 Å beneath it as cut"]}, "method": {"name": "r²SCAN+U (U = 2.4 eV on Ni) on a slab", "program": "dft"}, "notes": ["The cut leaves half of one plane on each side, and a face that ends in a whole plane can have very different values.", "The cut breaks 10.5 Te–O (1.95 to 2.38 Å) and 2.6 Ni–O (2.02 Å) bonds per nm², for the two new faces together.", "The slab's two sides differ, so its energy and stress are their means, and any pair of numbers is in the order of the terminations.", "With a U, the d or f electrons at a face may have several states, and no other was sought.", "The slab is bare and stoichiometric. A learned potential (PET-OMat) chose its cut.", "The values leave out spin–orbit coupling.", "The remaining notes are on the crystal's structure and ground state.", "In our tests on oxides of divalent Mn or Ni, the gap in r²SCAN with a U was mostly too narrow, by up to 1.8 eV.", "r²SCAN+U can choose the wrong magnetic order, or give one to a crystal that really has none."], "caution": "Some of these results are doubtful; see the notes after them.", "structure": {"cell": {"a": 5.043, "b": 5.523, "c": 7.533, "alpha": 84.01, "beta": 89.8, "gamma": 89.4}, "sites": [["Ni", "1a", -0.0008, 0.0019, 0.0007], ["Te", "1a", 0.0099, 0.3954, 0.6948], ["Te", "1a", 0.0235, 0.4051, 0.2242], ["Te", "1a", 0.4992, 0.8822, 0.6976], ["Te", "1a", 0.5105, 0.8741, 0.2154], ["O", "1a", 0.1258, 0.3436, 0.9294], ["O", "1a", 0.1802, 0.0167, 0.2432], ["O", "1a", 0.2054, 0.6895, 0.6274], ["O", "1a", 0.3004, 0.1798, 0.6201], ["O", "1a", 0.3651, 0.5568, 0.2704], ["O", "1a", 0.3626, 0.8589, 0.942], ["O", "1a", 0.6372, 0.8965, 0.4552], ["O", "1a", 0.686, 0.1556, 0.1241], ["O", "1a", 0.7066, 0.5879, 0.767], ["O", "1a", 0.806, 0.0743, 0.7616], ["O", "1a", 0.8228, 0.7072, 0.1313], ["O", "1a", 0.8693, 0.41, 0.4631]], "relaxed_in": "r²SCAN+U (U = 2.4 eV on Ni)", "starting_structure": "a calculated one from the Alexandria database", "slab": {"atoms": 102, "thickness_A": 16.5, "surface_cell": {"a": 5.04, "b": 15.07, "gamma": 90.2}}}, "values": {"mean_surface_energy_J_per_m2": null, "ionisation_energy_eV": null, "electron_affinity_eV": null}, "ground_state": {"method": "r²SCAN+U", "program": "dft", "energy_above_hull_meV_per_atom": 108, "magnetic_order": "ferromagnetic", "kind_of_order_is_decided_in_this_method": false}, "notes_on_the_results": {"notes": ["As cut, the slab seems to have an electric field inside, from a polar cut or from charge that passes between its sides, and it wasn't relaxed. Another termination of this face needn't have one. Such a field tilts a slab's levels, and makes its energy depend on its thickness. So its figures are unreliable, and none is given as a value.", "The remaining notes are on the crystal's structure and ground state.", "The magnetic order is undecided, since the lowest states are too close to rank with confidence."], "on_the_method": {"known_error": "None applies, since it gives no value."}}, "run_times": {"this_property": ["The learned potential PET-OMat, first guess at the structure, which DFT may not use (17 atoms): 10 s on 4 vCPUs (Intel Xeon).", "The learned potential PET-OMat, screening and relaxations of candidate slabs, 7 runs: from 71 s (at most 96 atoms, 1 face) to 5.3 min (at most 96 atoms, 13 faces) on 16 vCPUs, summing to 17 min.", "r²SCAN+U single point, 39 runs (spin-polarised): from 15 s (17 atoms, 144 k-points) to 57 min (102 atoms, 56 k-points, cell with vacuum) on 16 vCPUs, summing to 7.2 h.", "r²SCAN+U relaxation in a fixed cell, 6 runs (spin-polarised, cell with vacuum): from 2.6 min (51 atoms, 15 k-points, 7 steps) to 22 min (102 atoms, 25 k-points, 5 steps) on 16 vCPUs, summing to 66 min.", "r²SCAN+U single point with band energies, 3 runs (spin-polarised): from 44 s (17 atoms, 96 k-points, bands at 1 k-point) to 20 min (85 atoms, 77 k-points, bands at 29 k-points, cell with vacuum) on 16 vCPUs, summing to 30 min.", "r²SCAN+U single point with band energies (17 atoms, 32 k-points, bands at 1 k-point, spin-polarised): 49 s on 4 vCPUs (Intel Xeon).", "HSE06 single point (17 atoms, 32 k-points, spin-polarised): 51 s on 16 vCPUs (AMD EPYC).", "HSE06 single point, 2 runs (spin-polarised, cell with vacuum): 6.3 min (68 atoms, 9 k-points) and 17 min (51 atoms, 12 k-points) on 16 vCPUs.", "Together these used 153 vCPU-hours.", "These runs were for 10 cuts of its faces together."]}}